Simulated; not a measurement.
{"formula": "AlO(OH)", "space_group": "Pnma", "property": "relaxed structure and ground state", "method": {"name": "LDA", "program": "dft", "in_general": "The crystal is relaxed with density functional theory in a plane-wave PAW code, using LDA, the local density approximation, with spin. DFT starts from a learned potential's guess (PET-MAD or PET-OMat) where that lies near the starting structure, and from the starting structure too where the guess goes far. A few collinear magnetic orders are tried wherever a moment survives, and the relaxation keeps the starting symmetry unless such an order lowers it. All this is at 0 K, for perfectly ordered crystals, without zero-point energy, spin–orbit coupling, a Hubbard U or long-range dispersion forces.", "caveats": ["Its PAW files were made for PBE, and in tests two programs' LDA formation energies typically differed by 0.01 eV per atom, and by 0.02 in oxides."]}, "values": {"volume_Å3_per_atom": 7.08, "density_g_per_cm3": 3.52, "formation_energy_eV_per_atom": -2.678, "band_gap_eV": 6.29, "least_direct_gap_eV": 6.34, "magnetic_order": "none"}, "structure": {"cell": {"a": 9.322, "b": 2.819, "c": 4.309}, "sites": [["Al", "4c", 0.1404, 0.25, 0.0502], ["O", "4c", 0.3045, 0.25, 0.8038], ["O", "4c", 0.444, 0.25, 0.3013], ["H", "4c", 0.4022, 0.25, 0.0763]], "relaxed_in": "LDA", "starting_structure": "a measured one from the Crystallography Open Database", "before_relaxation": {"space_group": "Pnma", "cell": {"a": 9.425, "b": 2.845, "c": 4.401}, "sites": [["Al", "4c", 0.1446, 0.25, 0.0448], ["O", "4c", 0.3012, 0.25, 0.7877], ["O", "4c", 0.4465, 0.25, 0.303], ["H", "4c", 0.4124, 0.25, 0.0905]]}}, "measured": ["Measured at an unlisted temperature: a = 9.425 Å, b = 2.845 Å and c = 4.401 Å (Hill, Physics and Chemistry of Minerals, 1979; COD 9005758). The relaxed volume is 4.0% smaller. In the measured cell, the relaxed fractional coordinates put every atom within 0.12 Å of its measured place."], "notes_on_the_results": {"notes": ["Relaxed AlO(OH): space group Pnma, 16 atoms in the primitive cell, 7.08 Å³ per atom, 3.52 g/cm³", "Neighbours: Al has 6 O (3 at 1.86 and 3 at 1.94 Å) [AlO₆ octahedron, angles 78 to 99°]. O1 has 1 H at 1.49 Å on another atom and 3 Al at 1.86 Å. O2 has 1 H at 1.04 Å and 3 Al at 1.94 Å. H has 1 O at 1.04 Å, and faces 1 O at 1.49 Å (O–H···O 164°). The shortest Al–Al distance is 2.82 Å.", "Formation energy: −2.678 eV per atom, from fcc Al (space group Fm-3m), O₂ molecules and H₂ molecules.", "Magnetism: no moments survive from a start with parallel spins.", "Band gap (LDA): 6.29 eV, indirect, from a point near k = (0, 0.07, 0.11) to Γ. At their nearest, the two edges' k-points lie 0.23 Å⁻¹ apart. The least direct gap is 6.34 eV, at Γ. Here k is in the reciprocal axes of the conventional cell."]}, "run_times": {"this_calculation": ["LDA single point, 2 runs (16 atoms): 5 s (324 k-points) and 6 s (80 k-points, spin-polarised) on 4 vCPUs (AMD EPYC).", "LDA relaxation (16 atoms, 80 k-points, 8 steps): 6 s on 4 vCPUs (AMD EPYC).", "LDA single point with band energies, 2 runs (16 atoms, 80 k-points): 3 s (bands at 14 k-points) and 6 s (bands at 127 k-points) on 4 vCPUs (AMD EPYC).", "Together these used 1.7 vCPU-minutes."]}}